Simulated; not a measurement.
{"formula": "K4ZnW3O12", "space_group": "P-1", "property": "band gap", "method": {"name": "HSE06, without phonons or spin–orbit coupling, but for the values that name the coupling", "program": "dft"}, "notes": ["The change that spin–orbit coupling makes to the gap is from HSE06 made self-consistent with it.", "Coordinates of k are in the reciprocal axes of the conventional cell."], "structure": {"cell": {"a": 7.864, "b": 9.845, "c": 10.036, "alpha": 94.66, "beta": 106.29, "gamma": 105.76}, "sites": [["K", "1a", 0, 0, 0], ["K", "1d", 0.5, 0, 0], ["K", "2i", 0.1385, 0.8842, 0.5662], ["K", "2i", 0.2479, 0.4744, 0.5311], ["K", "2i", 0.2898, 0.7793, 0.2412], ["Zn", "2i", 0.3352, 0.4452, 0.1347], ["W", "2i", 0.1109, 0.6059, 0.8485], ["W", "2i", 0.2686, 0.2677, 0.8224], ["W", "2i", 0.3789, 0.1869, 0.363], ["O", "2i", 0.0561, 0.2699, 0.703], ["O", "2i", 0.0951, 0.6279, 0.6726], ["O", "2i", 0.1147, 0.4991, 0.1496], ["O", "2i", 0.1775, 0.7773, 0.9516], ["O", "2i", 0.2074, 0.1315, 0.4462], ["O", "2i", 0.2649, 0.271, 1.0027], ["O", "2i", 0.2845, 0.5203, 0.9135], ["O", "2i", 0.2832, 0.094, 0.7868], ["O", "2i", 0.3363, 0.0559, 0.2151], ["O", "2i", 0.3779, 0.36, 0.3156], ["O", "2i", 0.3989, 0.788, 0.5145], ["O", "2i", 0.4663, 0.3777, 0.7805]], "relaxed_in": "r²SCAN", "starting_structure": "a measured one from the Crystallography Open Database"}, "values": {"band_gap_eV": 6.13, "gap_type": "indirect", "valence_top_at": "zone-boundary point k = (0.5, 0, 0)", "conduction_bottom_at": "Γ", "least_direct_gap_eV": 6.18, "least_direct_gap_at": "Γ", "band_gap_with_spin_orbit_eV": 6.12, "least_direct_gap_with_spin_orbit_eV": 6.18}, "ground_state": {"method": "r²SCAN", "program": "dft", "energy_above_hull_meV_per_atom": 7, "band_gap_eV": 5.02, "band_gap_with_spin_orbit_eV": 4.98, "magnetic_order": "none"}, "notes_on_the_results": {"on_the_method": {"known_error": "In our tests on 35 oxides of early transition metals to which it gave over 4 eV, HSE06's gap was always wider than the measured one, mostly an edge of absorption, by 1.0 eV on average."}}, "run_times": {"this_property": ["HSE06 single point with band energies, 2 runs (40 atoms): 24 s (8 k-points, bands at 1 k-point) and 58 s (12 k-points, bands at 6 k-points) on 32 vCPUs (AMD EPYC).", "HSE06+SOC single point with band energies (40 atoms, 8 k-points, bands at 1 k-point): 2.0 min on 32 vCPUs (AMD EPYC).", "Together these used 1.8 vCPU-hours."]}}